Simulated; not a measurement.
{"formula": "KY(SO4)2", "space_group": "P-3", "property": "Bader charges", "method": {"name": "r²SCAN, with Bader's analysis of the density", "program": "our DFT code", "known_error": "In our tests on over 100 crystals, our DFT code's and VASP's mean charges of an element differed by 0.01 e in the median, and by about 0.3 e at most, in perchlorates, where our DFT code's match a calculation with all the electrons."}, "notes": ["A Bader charge is not an oxidation state: in a salt it's usually smaller, and in an alloy it also counts how the atoms share the space.", "Our own script averages the atoms' charges, and gives any maximum of the density on a bond between two like atoms of a non-metal or metalloid to those atoms.", "The remaining notes are on the crystal's structure and ground state.", "The gap in r²SCAN is typically 20 to 30% too narrow, by our tests."], "caution": "The crystal's structure or ground state is in some doubt; see the notes after the results.", "structure": {"cell": {"a": 5.205, "c": 7.959}, "sites": [["K", "1a", 0, 0, 0], ["Y", "1b", 0, 0, 0.5], ["S", "2d", "1/3", "2/3", 0.2576], ["O", "2d", "1/3", "2/3", 0.0761], ["O", "6g", 0.1013, 0.3744, 0.3246]], "relaxed_in": "r²SCAN", "starting_structure": "a calculated one from the Alexandria database"}, "values": {"mean_charges_e": {"K": 0.92, "Y": 2.38, "S": 4.11, "O": -1.44}, "mean_basin_volumes_Å3": {"K": 21.0, "Y": 12.6, "S": 3.5, "O": 17.7}}, "ground_state": {"method": "r²SCAN", "program": "our DFT code", "energy_above_hull_meV_per_atom": 26, "magnetic_order": "none"}, "notes_on_the_results": {"notes": ["The basins leave out 2% of the cell, where the density is under 0.001 electrons per bohr³.", "The remaining notes are on the crystal's structure and ground state.", "The crystal lies 26 meV per atom above another structure of this formula, one built by analogy with a form of KNdS₂O₈, in space group P-1."]}, "run_times": {"this_property": ["Our DFT code, r²SCAN single point with Bader charges (12 atoms, 192 k-points): 18 s on 4 vCPUs (Intel Xeon)."]}}